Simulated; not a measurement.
{"formula": "Sc2V2O7", "space_group": "Fd-3m", "property": "surface energy and band edges", "of": {"face": "(3 1 1)", "terminations": ["half a plane of O, with O at 0.11 Å beneath it as cut", "half a plane of O, with O at 0.29 Å beneath it as cut"]}, "method": {"name": "r²SCAN+U (U = 1 eV on V) on a slab", "program": "dft"}, "notes": ["The cut leaves half of one plane on each side, and a face that ends in a whole plane can have very different values.", "The cut breaks 15.4 Sc–O (2.10 to 2.33 Å) and 11.5 V–O (1.91 Å) bonds per nm², for the two new faces together.", "The slab's two sides differ, so its energy and stress are their means, and any pair of numbers is in the order of the terminations.", "In the slab's middle, the orbitals that have a U started from the crystal's own filling. Near its faces they went on from a thinner slab's, which had started from that too. The free atoms were slightly shaken. The outer ions' other fillings weren't searched, and one may lie lower.", "The slab is bare and stoichiometric. A learned potential (PET-OMat) chose its cut and starting positions, from which r²SCAN+U relaxed it, with its middle held.", "The remaining notes are on the crystal's structure and ground state.", "r²SCAN+U can choose the wrong magnetic order, or give one to a crystal that really has none.", "A U can give moments to a compound with one d electron that really has none, as it does the metal SrVO₃, and VO₂, whose ions really pair."], "caution": "Some of these results are doubtful; see the notes after them.", "structure": {"origin_choice": 2, "cell": {"a": 9.694}, "sites": [["Sc", "16c", 0, 0, 0], ["V", "16d", 0.5, 0.5, 0.5], ["O", "8a", 0.125, 0.125, 0.125], ["O", "48f", 0.4128, 0.125, 0.125]], "relaxed_in": "r²SCAN+U (U = 1 eV on V)", "starting_structure": "a calculated one from the Alexandria database", "slab": {"atoms": 132, "thickness_A": 17.5, "surface_cell": {"a": 6.85, "b": 11.87, "gamma": 106.8}}}, "values": {"mean_surface_energy_J_per_m2": null, "ionisation_energy_eV": null, "electron_affinity_eV": null}, "ground_state": {"method": "r²SCAN+U", "program": "dft", "energy_above_hull_meV_per_atom": 56, "magnetic_order": "ferromagnetic"}, "notes_on_the_results": {"notes": ["Those differ slightly, which adds to the error of any difference between the runs, and can by itself fail a check.", "The slab, or the cell that it's set against, may not have kept the crystal's state of spins and orbitals, since the slab has under a quarter of that cell's gap. So its figures are unreliable, and none is given as a value.", "The remaining notes are on the crystal's structure and ground state.", "Another structure of this formula, one from the Materials Project in space group C2/m, lies 38 meV per atom below the crystal.", "The gap depends on the magnetic order: on the k-points of the final runs in r²SCAN+U, an order with opposed spins at +5.1 meV per V has a gap about 0.4 eV wider than the given order's."], "on_the_method": {"known_error": "None applies, since it gives no value."}}, "run_times": {"this_property": ["The learned potential PET-OMat, first guess at the structure, which DFT may not use (22 atoms): 8 s on 4 vCPUs (Intel Xeon).", "The learned potential PET-OMat, screening and relaxations of candidate slabs, 6 runs: from 2.8 min (at most 96 atoms, 1 face) to 13 min (at most 200 atoms, 4 faces) on 16 vCPUs (AMD EPYC), summing to 42 min.", "r²SCAN+U single point, with its SCF unconverged (66 atoms, 25 k-points, spin-polarised, cell with vacuum): 29 min on 16 vCPUs (AMD EPYC).", "r²SCAN+U single point, with its SCF unconverged (66 atoms, 64 k-points, spin-polarised, cell with vacuum): 36 min on 32 vCPUs (AMD EPYC).", "r²SCAN+U single point, 5 runs (spin-polarised, cell with vacuum): from 20 min (66 atoms, 64 k-points) to 2.5 h (110 atoms, 48 k-points) on 32 vCPUs, summing to 5.3 h.", "r²SCAN+U single point, 4 runs (22 atoms, spin-polarised): from 44 s (150 k-points) to 86 s (180 k-points) on 4 vCPUs (AMD EPYC), summing to 3.8 min.", "r²SCAN+U single point, 16 runs (spin-polarised): from 48 s (22 atoms, 160 k-points) to 41 min (176 atoms, 10 k-points, cell with vacuum) on 16 vCPUs, summing to 2.5 h.", "r²SCAN+U single point, 7 runs (spin-polarised, cell with vacuum): from 9.4 min (132 atoms, 40 k-points) to 51 min (176 atoms, 32 k-points) on 32 vCPUs (AMD EPYC), summing to 3.4 h.", "r²SCAN+U single point, out of memory (66 atoms, 64 k-points, spin-polarised, cell with vacuum): 12 s on 16 vCPUs (AMD EPYC).", "r²SCAN+U relaxation in a fixed cell, 9 runs (spin-polarised): from 98 s (22 atoms, 175 k-points, 6 steps) to 29 min (132 atoms, 8 k-points, cell with vacuum, 29 steps) on 16 vCPUs (AMD EPYC), summing to 1.9 h.", "r²SCAN+U relaxation in a fixed cell (132 atoms, 24 k-points, spin-polarised, cell with vacuum, 6 steps): 12 min on 32 vCPUs (AMD EPYC).", "r²SCAN+U single point with band energies, 2 runs (22 atoms, bands at 1 k-point, spin-polarised): 10 s (3×3×3 k-mesh) and 14 s (5×5×5 k-mesh) on 4 vCPUs (AMD EPYC).", "HSE06 single point with band energies (22 atoms, 3×3×3 k-mesh, bands at 1 k-point, spin-polarised): 13 s on 16 vCPUs (AMD EPYC).", "Together these used 392 vCPU-hours.", "These runs were for 8 cuts of its faces together."]}}